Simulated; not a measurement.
{"material": "amorphous Sb₃₀Ge₇Se₅₆S₇", "nominal_atomic_percent": {"Ge": 7.0, "S": 7.0, "Sb": 30.0, "Se": 56.0}, "how_its_cells_were_made": "A learned potential (a NEP) cooled 6 melts of about 100 atoms (starting temperature 1200 K) at 0.7 K/ps, under 0.3 GPa, and another, PET-MAD, annealed them. VASP, in r²SCAN+rVV10 without spin, then relaxed each glass's atoms and volume at 0 K. The melts were cooled under a load, which was chosen to bring six trial glasses near their measured densities. So fast a quench leaves more disorder than a real glass has, and the composition may really crystallise or unmix.", "cell": "Number 1 of 6. One cell's values scatter about the glass's.", "atoms_in_the_cell": {"Ge": 7, "S": 7, "Sb": 30, "Se": 56}, "structure": {"method": "A learned potential's quench, last relaxed in r²SCAN+rVV10 by our DFT code.", "cubic_cell_side_angstrom": 14.295, "positions_angstrom": {"Ge": [[8.56, 0.71, 7.96], [9.2, 3.88, 12.19], [4.02, 6.28, 3.18], [10.51, 9.2, 0.27], [12.89, 3.57, 2.46], [8.23, 7.15, 7.63], [8.28, 11.65, 13.65]], "S": [[2.78, 6.48, 8.56], [0.12, 7.1, 3.69], [7.99, 8.43, 9.37], [2.39, 5.92, 12.72], [11.75, 4.97, 3.76], [8.76, 13.89, 6.04], [11.69, 1.79, 1.86]], "Sb": [[13.29, 10.23, 6.89], [0.81, 2.81, 12.33], [5.25, 11.98, 12.25], [12.2, 6.63, 12.47], [0.85, 10.72, 11.66], [10.99, 11.65, 9.57], [4.81, 13.96, 2.73], [9.17, 0.52, 11.38], [5.09, 7.61, 9.19], [10.09, 11.3, 3.9], [4.61, 5.15, 13.57], [0.12, 13.55, 9.11], [13.15, 9.01, 2.82], [6.28, 3.54, 3.81], [13.41, 4.49, 5.56], [7.87, 7.05, 11.89], [0.8, 7.69, 9.52], [1.02, 13.68, 3.04], [3.38, 8.96, 13.91], [1.18, 6.4, 0.57], [10.49, 3.76, 8.23], [5.69, 9.05, 5.14], [2.19, 13.74, 13.5], [3.22, 3.93, 9.89], [6.63, 12.49, 6.39], [2.52, 12.23, 6.3], [3.28, 1.68, 6.63], [10.48, 0.97, 3.99], [1.89, 8.11, 5.18], [8.46, 2.07, 1.16]], "Se": [[3.45, 13.94, 8.17], [10.63, 0.81, 9.16], [11.96, 13.0, 4.15], [6.37, 6.04, 3.07], [9.01, 10.87, 6.53], [2.11, 12.99, 10.94], [8.73, 14.09, 2.44], [3.45, 9.65, 11.37], [0.44, 3.05, 3.84], [8.28, 9.81, 0.87], [1.15, 11.01, 8.33], [11.51, 9.21, 4.89], [4.93, 2.98, 8.28], [11.98, 9.33, 9.01], [3.08, 5.68, 5.25], [5.77, 5.57, 10.88], [11.19, 7.46, 1.69], [7.47, 10.76, 11.59], [5.85, 2.38, 1.48], [4.81, 10.1, 7.28], [14.28, 0.75, 13.67], [3.41, 8.55, 2.85], [3.21, 1.98, 11.91], [5.37, 0.56, 5.16], [8.39, 5.25, 13.94], [7.23, 13.77, 9.4], [3.17, 4.67, 1.65], [11.66, 11.23, 0.82], [3.0, 12.04, 3.21], [10.1, 5.99, 6.78], [14.07, 7.59, 7.1], [6.11, 6.25, 7.14], [0.46, 10.72, 4.71], [7.5, 2.47, 11.32], [0.92, 14.25, 5.62], [8.36, 8.74, 5.71], [2.75, 1.17, 2.21], [13.98, 2.01, 9.96], [12.88, 12.73, 11.07], [13.58, 4.49, 0.35], [8.2, 2.97, 7.31], [6.43, 11.35, 4.01], [4.81, 11.02, 0.3], [12.05, 12.61, 7.38], [6.89, 13.54, 13.84], [5.51, 7.51, 14.18], [8.84, 3.51, 3.33], [1.08, 3.1, 8.41], [10.51, 12.52, 13.49], [10.96, 2.39, 12.52], [14.02, 8.25, 13.32], [10.54, 8.77, 12.2], [0.96, 11.45, 14.13], [13.38, 5.85, 10.24], [9.66, 5.6, 10.6], [12.13, 2.48, 6.56]]}}, "density": {"method": "The volume that VASP's r²SCAN+rVV10 gave after the learned potential's quench.", "known_error": "It was about 4% under the measured density in 32 chalcogenide glasses and films.", "g_per_cm3": 5.01}, "thermal_conductivity": {"method": "Calculated by the harmonic theory of Allen and Feldman, in r²SCAN+rVV10 without spin, by our plane-wave PAW DFT code. That relaxed the cell's atoms again at its volume, to 0.003 eV/Å, and found its force constants by perturbation theory, at 300 eV and Γ. They were interpolated to 4×4×4 wavevectors, with the long-ranged forces of the Born charges. A mode's diffusivity sums its couplings to the others by the heat flux, and we gave that sum's delta function a Gaussian's standard deviation of 0.37 meV, which is four spacings of the lower half of the modes. The modes have Bose–Einstein statistics, and the structure is frozen at every temperature. Anharmonicity, the long free paths of sound waves, any electrons' heat and a film's interfaces are left out.", "known_error": "It usually reads low, and it failed its check on changes. For about 35 chalcogenide glasses and films at room temperature, it gave a median of about 0.75 of the measured value, and 0.6 to 1.15 for eight in ten. Most bulk selenides read about 0.7, as did Ge₂Sb₂Te₅, the best-measured film, while one laboratory's films and two Te-rich glasses mostly read high. It followed the changes among bulk Ge–Ga–Se glasses, but among like tellurides it did worse than assuming none. Other temperatures are unchecked, and many such glasses soften or crystallise below 600 K.", "at_300_k_w_per_m_k": 0.165, "along_x_y_and_z_at_300_k_w_per_m_k": [0.168, 0.171, 0.156], "by_temperature_w_per_m_k": {"100 K": 0.148, "150 K": 0.158, "200 K": 0.162, "250 K": 0.164, "300 K": 0.165, "400 K": 0.166, "500 K": 0.167, "600 K": 0.167}}, "dielectric_response": {"method": "Perturbation theory in r²SCAN+rVV10 by our DFT code, on one shifted k-point, with the ions' part from the harmonic modes at Γ. One soft mode can dominate that part in a cell.", "known_error": "These weren't checked against measurements, and defect levels in a quenched cell's gap can inflate them. In 99 chalcogenide cells the electronic constant was a median 6% above that of a method in VASP, and the static one 9%. In this cell, the program warned that the k-points may be too few for this response.", "electronic_dielectric_constant": 10.8, "static_dielectric_constant": 35.4, "mean_born_charges_e": {"Ge": 2.62, "S": -2.32, "Sb": 3.45, "Se": -1.89}}, "run_times": ["r²SCAN+rVV10 relaxation, perturbation theory with a field and Allen–Feldman sums in our DFT code (100 atoms): 1,225 s on 16 vCPUs (AMD EPYC)."]}